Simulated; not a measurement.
{"formula": "Ba2CaF8", "space_group": "C2/m", "property": "phonon spectrum", "method": {"name": "harmonic phonons by finite displacements in r²SCAN", "program": "Our DFT code for the forces and phonopy 4.13 for the interpolation, with our own scripts for the force constants and sums", "known_error": "In our tests of r²SCAN, 11 of 136 crystals with a measured structure had an imaginary mode, and in 7 crystals whose lowest mode was at 20i to 73i cm⁻¹, VASP's lay within 9 cm⁻¹ of it."}, "notes": ["The force constants are from frozen waves at 6 distinct wavevectors, on a superlattice that is at least 8 Å across.", "The electrons are smeared by 0.15 eV, which weakens any anomaly that comes from the Fermi surface.", "The zone's boundary is listed only where a wave doubles the cell.", "The k-points can move a metal's low modes far: in our tests a denser mesh raised one by half in one metal, and made a large imaginary one real in another.", "The spectrum is that of this magnetic state, and weak moments that the real metal lacks could hide an instability.", "The dispersion's lines are in the reciprocal axes of the conventional cell, and run from Γ up to the wave that doubles the primitive cell. A point with * is interpolated, which is least sure for the lowest branches, and can make a real mode imaginary. On a superlattice under 10 Å across, a low mode with * can be off by half or more, as one was in our test of HfVGe.", "A negative frequency is an imaginary one.", "Wavevectors q are in the reciprocal axes of the conventional cell.", "The remaining notes are on the crystal's structure and ground state.", "The crystal's structure is within 0.1 Å of space group Immm.", "r²SCAN can give a metal moments that are too large, or that the real one lacks, and can choose the wrong order."], "caution": "Some of these results are doubtful; see the notes after them.", "structure": {"cell": {"a": 18.562, "b": 4.295, "c": 4.681, "beta": 104.55}, "sites": [["Ba", "4i", 0.3303, 0, 0.3297], ["Ca", "2a", 0, 0, 0], ["F", "4i", 0.1083, 0, 0.3585], ["F", "4i", 0.1092, 0, 0.8649], ["F", "4i", 0.2633, 0, 0.7629], ["F", "4i", 0.4996, 0, 0.2341]], "relaxed_in": "r²SCAN", "starting_structure": "a calculated one from the Alexandria database"}, "values": {"has_imaginary_modes": true, "most_imaginary_frequency_cm-1": -128, "most_imaginary_at": "q = (0, 0, 1/2)", "highest_frequency_cm-1": 390, "optical_frequencies_at_gamma_cm-1": [18, 19, 72, 74, 83, 99, 113, 118, 141, 154, 166, 182, 193, 201, 202, 202, 216, 221, 225, 225, 235, 249, 250, 253, 262, 266, 300, 311, 366, 384], "frequencies_at_zone_boundary_cm-1": {"q = (0, 0, 1/2)": [-128, -59, -25, 23, 54, 60, 66, 72, 94, 95, 98, 119, 125, 133, 180, 181, 181, 182, 198, 202, 205, 213, 221, 221, 224, 254, 266, 267, 273, 297, 303, 310, 372], "q = (1, 0, 1/2)": [-128, -60, -25, 24, 54, 60, 66, 72, 92, 96, 98, 119, 125, 134, 180, 180, 181, 182, 198, 202, 205, 213, 221, 221, 224, 254, 266, 267, 273, 298, 303, 309, 372], "q = (1/2, 1/2, 1/2)": [-124, -74, -63, -57, -31, 42, 69, 77, 88, 107, 113, 127, 131, 139, 153, 173, 174, 186, 198, 201, 208, 220, 222, 228, 238, 246, 284, 287, 290, 294, 300, 326, 373], "q = (1/2, 1/2, 0)": [-53, 26, 33, 47, 52, 65, 65, 84, 111, 111, 125, 133, 134, 152, 173, 191, 198, 213, 218, 226, 228, 236, 237, 238, 239, 256, 269, 279, 299, 308, 320, 354, 374], "q = (1, 0, 0)": [12, 12, 46, 48, 50, 55, 57, 69, 100, 120, 125, 141, 153, 166, 179, 183, 201, 201, 207, 216, 222, 225, 225, 238, 247, 253, 255, 262, 266, 298, 312, 360, 390]}, "dispersion_cm-1": {"(ζ, 0, 0)": {"ζ = 0": [0, 0, 0, 18, 19, 72, 74, 83, 99, 113, 118, 141, 154, 166, 182, 193, 201, 202, 203, 216, 221, 225, 225, 235, 249, 250, 253, 263, 266, 300, 311, 366, 384], "ζ = 1/2*": [6, 15, 27, 31, 33, 68, 72, 74, 99, 117, 121, 141, 153, 166, 180, 189, 201, 201, 205, 216, 221, 225, 225, 237, 248, 252, 254, 262, 266, 299, 312, 363, 387], "ζ = 1": [12, 12, 46, 48, 50, 55, 57, 69, 100, 120, 125, 141, 153, 166, 179, 183, 201, 201, 207, 216, 222, 225, 225, 238, 247, 253, 255, 262, 266, 298, 312, 360, 390]}, "(0, ζ, 0)": {"ζ = 0": [0, 0, 0, 18, 19, 72, 74, 83, 99, 113, 118, 141, 154, 166, 182, 193, 201, 202, 203, 216, 221, 225, 225, 235, 249, 250, 253, 263, 266, 300, 311, 366, 384], "ζ = 1/2*": [-53, 25, 34, 45, 55, 64, 67, 84, 103, 120, 125, 130, 134, 152, 173, 192, 196, 213, 218, 226, 228, 236, 237, 239, 239, 255, 269, 279, 299, 308, 320, 354, 374], "ζ = 1": [12, 12, 46, 48, 50, 55, 57, 69, 100, 120, 125, 141, 153, 166, 179, 183, 201, 201, 207, 216, 222, 225, 225, 238, 247, 253, 255, 262, 266, 298, 312, 360, 390]}, "(0, 0, ζ)": {"ζ = 0": [0, 0, 0, 18, 19, 72, 74, 83, 99, 113, 118, 141, 154, 166, 182, 193, 201, 202, 203, 216, 221, 225, 225, 235, 249, 250, 253, 263, 266, 300, 311, 366, 384], "ζ = 1/4*": [-99, -73, 29, 36, 55, 66, 75, 76, 108, 114, 117, 129, 152, 169, 179, 181, 183, 195, 197, 200, 214, 223, 226, 230, 235, 248, 257, 265, 271, 300, 303, 337, 376], "ζ = 1/2": [-128, -59, -25, 23, 54, 60, 66, 72, 94, 95, 98, 119, 125, 133, 180, 181, 181, 182, 198, 202, 205, 213, 221, 221, 224, 254, 266, 267, 273, 297, 303, 310, 372]}}, "density_of_states": {"bin_width_cm-1": 20, "percent_of_modes": [1, 3, 4, 6, 5, 6, 6, 3, 6, 8, 8, 11, 6, 6, 5, 4, 1, 1, 3, 0], "percent_imaginary": 7.1}, "mean_frequency_cm-1": null, "zero_point_energy_meV_per_atom": null, "vibrational_entropy_J_per_K_mol_atoms": null, "isochoric_heat_capacity_J_per_K_mol_atoms": null}, "ground_state": {"method": "r²SCAN", "program": "our DFT code", "energy_above_hull_meV_per_atom": 77, "magnetic_order": "ferromagnetic", "kind_of_order_is_decided_in_this_method": false}, "notes_on_the_results": {"notes": ["The imaginary modes weren't calculated again with more k-points, although too few can make one where the bands are steep.", "There are imaginary modes at 4 of the 6 wavevectors that were calculated. The lowest calculated mode is 128i cm⁻¹ at q = (0, 0, 1/2). It has 83% of its kinetic energy on F and 17% on Ca. F moves furthest. So in r²SCAN the crystal would distort at 0 K, but that functional can invent such a mode in a magnetic metal. In our test it gave a stable ferromagnet (hcp Co) a mode of about 250i cm⁻¹ in two codes, where PBEsol has a real one at 266 cm⁻¹.", "The sums over the modes don't count as values, since they need every mode to be real. With every imaginary mode, which is 7.1% of all, taken as a real one of the same size, the sums over the zone give a mean frequency of 179 cm⁻¹, a zero-point energy of 33.4 meV per atom, and at 298 K an entropy of 34.1 and a heat capacity of 23.1 J/(K·mol of atoms).", "It's calculated as a metal, without LO–TO splitting, so if the real crystal has a gap, the top of each band of modes may be too low.", "The forces are those of its calculated ferromagnetic order at 0 K.", "The remaining notes are on the crystal's structure and ground state.", "The magnetic order is undecided, since the lowest states are too close to rank with confidence.", "The crystal's carriers and moments are those of holes in its anions' p bands. A functional without exact exchange spreads such holes too far, and so can a hybrid on the same symmetric structure. A real crystal would probably trap them, on single anions or in bonds between two, and not be a magnetic metal."]}, "run_times": {"this_property": ["Our DFT code, r²SCAN single point, 99 runs (spin-polarised): from 21 s (11 atoms, 384 k-points) to 91 s (22 atoms, 192 k-points) on 16 vCPUs, summing to 73 min.", "phonopy, phonon spectrum and thermal properties from given force constants (11 atoms): 2 s on 4 vCPUs (AMD EPYC).", "phonopy, phonon density of states from given force constants (11 atoms): 2 s on 4 vCPUs (AMD EPYC).", "phonopy, phonon dispersion from given force constants (11 atoms): 2 s on 4 vCPUs (AMD EPYC).", "Together these used 19 vCPU-hours."]}}